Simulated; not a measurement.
{"formula": "PrCuGe2", "space_group": "Cmcm", "property": "surface energy and work function", "of": {"face": "(1 3 1)", "termination": "Cu, with Ge at 0.39 Å beneath it as cut"}, "method": {"name": "r²SCAN on a slab", "program": "our DFT code", "known_error": "In our r²SCAN tests, work functions were 0.2 eV too low on average and up to 0.7 (37 faces of 16 crystals), and five elements' mean surface energies within 21% of measurement; compounds' are untested."}, "notes": ["The surface stress is rough: in our test on one face of a metal, it went from 0.8 to 1.9 N/m with the mesh and the thickness.", "The cut breaks 17.0 Pr–Ge (3.21 to 3.32 Å), 6.8 Cu–Ge (2.47 to 2.49 Å), 6.8 Pr–Cu (3.26 Å) and 1.7 Ge–Ge (2.50 Å) bonds per nm², for the two new faces together.", "The slab is bare and stoichiometric. A learned potential (PET-OMat) chose its cut and starting positions, from which r²SCAN relaxed it. A reconstruction may have been missed, and no other thickness was tried.", "The remaining notes are on the crystal's structure and ground state.", "Pr is calculated as trivalent, with its 4f electrons held in the core, so their moment and levels are left out. Its PAW file is pslibrary's, regenerated with an added f projector that was set by agreement with VASP."], "structure": {"cell": {"a": 4.304, "b": 17.265, "c": 4.211}, "sites": [["Pr", "4c", 0, 0.1046, 0.25], ["Cu", "4c", 0, 0.3233, 0.25], ["Ge", "4c", 0, 0.4608, 0.25], ["Ge", "4c", 0, 0.751, 0.25]], "relaxed_in": "r²SCAN", "starting_structure": "a calculated one from the Materials Project", "slab": {"atoms": 32, "thickness_A": 10.7, "surface_cell": {"a": 6.02, "b": 9.84, "gamma": 81.8}}}, "values": {"surface_energy_J_per_m2": 0.88, "work_function_eV": 3.94, "tensile_surface_stress_averaged_over_directions_N_per_m": 2.0, "outer_atoms_move_out_from_slab_middle_A": {"Cu": -0.39}}, "ground_state": {"method": "r²SCAN", "program": "our DFT code", "energy_above_hull_meV_per_atom": 0, "magnetic_order_without_4f_moments": "none"}, "run_times": {"this_property": ["The learned potential PET-OMat, first guess at the structure, which DFT may not use (8 atoms): 9 s on 4 vCPUs (Intel Xeon).", "The learned potential PET-OMat, screening and relaxations of candidate slabs, 3 runs (at most 112 atoms): from 35 s (1 face) to 2.7 min (13 faces) on 16 vCPUs (AMD EPYC), summing to 3.9 min.", "Our DFT code, r²SCAN relaxation in a fixed cell, 2 runs (cell with vacuum): 44 s (32 atoms, 24 k-points, 6 steps) and 54 s (16 atoms, 81 k-points, 4 steps) on 16 vCPUs (Intel Xeon).", "Our DFT code, r²SCAN relaxation in a fixed cell (24 atoms, 45 k-points, cell with vacuum, 5 steps): 4.2 min on 4 vCPUs (Intel Xeon Platinum 8488C).", "Our DFT code, r²SCAN single point, 4 runs: from 93 s (8 atoms, 1,456 k-points) to 3.1 min (32 atoms, 54 k-points, cell with vacuum) on 4 vCPUs, summing to 10 min.", "Our DFT code, r²SCAN single point, 2 runs: 24 s (8 atoms, 1,352 k-points) and 48 s (16 atoms, 169 k-points, cell with vacuum) on 16 vCPUs (Intel Xeon).", "Together these used 2.7 vCPU-hours.", "These runs were for 3 cuts of its faces together."]}}